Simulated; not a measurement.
{"formula": "Cs6SBr4", "space_group": "R-3c", "property": "Bader charges", "method": {"name": "r²SCAN+rVV10, with Bader's analysis of the density", "program": "our DFT code", "known_error": "In our tests on over 100 crystals, our DFT code's and VASP's mean charges of an element differed by 0.01 e in the median, and by about 0.3 e at most, in perchlorates, where our DFT code's match a calculation with all the electrons."}, "notes": ["A Bader charge is not an oxidation state: in a salt it's usually smaller, and in an alloy it also counts how the atoms share the space.", "Our own script averages the atoms' charges, and gives any maximum of the density on a bond between two like atoms of a non-metal or metalloid to those atoms.", "The remaining notes are on the crystal's structure and ground state.", "The gap in r²SCAN+rVV10 is typically 20 to 30% too narrow, by our tests."], "values": {"mean_charges_e": {"Cs": 0.8, "S": -1.43, "Br": -0.84}, "mean_basin_volumes_Å3": {"Cs": 40.1, "S": 36.8, "Br": 47.8}}, "structure": {"cell": {"a": 13.895, "c": 17.605}, "sites": [["Cs", "36f", 0.0363, 0.2031, 0.3925], ["S", "6b", 0, 0, 0], ["Br", "6a", 0, 0, 0.25], ["Br", "18e", 0.3879, 0, 0.25]], "relaxed_in": "r²SCAN+rVV10", "starting_structure": "a calculated one from the Alexandria database"}, "ground_state": {"method": "r²SCAN+rVV10", "program": "our DFT code", "energy_above_hull_meV_per_atom": 66, "magnetic_order": "none"}, "notes_on_the_results": {"notes": ["The basins leave out 4% of the cell, where the density is under 0.001 electrons per bohr³."]}, "run_times": {"this_property": ["Our DFT code, r²SCAN+rVV10 single point with Bader charges (22 atoms, 54 k-points): 24 s on 16 vCPUs (Intel Xeon)."]}}